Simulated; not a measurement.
{"formula": "Ni2F5", "space_group": "C2/m", "property": "lattice thermal conductivity", "of": {"temperature_K": 300}, "method": {"name": "harmonic phonons by finite displacements in r²SCAN+U", "program": "Our DFT code for the forces and phonopy 4.13 for the interpolation, with our own scripts for the force constants and sums", "known_error": "In our tests of r²SCAN, 11 of 136 crystals with a measured structure had an imaginary mode, and in 7 crystals whose lowest mode was at 20i to 73i cm⁻¹, VASP's lay within 9 cm⁻¹ of it."}, "notes": ["Its magnetic state has less symmetry than its space group, as has any distortion that comes with it, which can split modes, and where it makes two kinds of one named point, the softer is listed.", "The electrons are smeared by 0.15 eV, which weakens any anomaly that comes from the Fermi surface.", "r²SCAN can invent an imaginary mode in a magnetic metal: in our test it gave a stable ferromagnet (hcp Co) a large one, in two programs.", "The k-points can move a metal's low modes far: in our tests a denser mesh raised one by half in one metal, and made a large imaginary one real in another.", "Wavevectors q are in the reciprocal axes of the conventional cell.", "The remaining notes are on the crystal's structure and ground state.", "r²SCAN+U can choose the wrong magnetic order, or give one to a crystal that really has none."], "caution": "Some of these results are doubtful; see the notes after them.", "values": {"conductivity_W_per_m_K": null}, "structure": {"cell": {"a": 9.138, "b": 3.576, "c": 6.198, "beta": 128.13}, "sites": [["Ni", "2a", 0, 0, 0], ["Ni", "2d", 0, 0.5, 0.5], ["F", "2b", 0, 0.5, 0], ["F", "4i", 0.0449, 0, 0.3536], ["F", "4i", 0.2492, 0, 0.1755]], "relaxed_in": "r²SCAN+U (U = 2.4 eV on Ni)", "starting_structure": "a calculated one from the Open Quantum Materials Database"}, "ground_state": {"method": "r²SCAN+U", "program": "our DFT code", "energy_above_hull_meV_per_atom": 99, "magnetic_order": "ferromagnetic", "kind_of_order_is_decided_in_this_method": false}, "notes_on_the_results": {"notes": ["No conductivity was calculated, since the Boltzmann equation needs every phonon to be real.", "The imaginary modes weren't calculated again with more k-points, although too few can make one where the bands are steep.", "There are imaginary modes at 4 of the 8 wavevectors that were calculated. The lowest calculated mode is 355i cm⁻¹ at q = (1/2, 1/2, 1/2). It has 100% of its kinetic energy on F. F moves furthest. So the crystal, as calculated, would distort at 0 K.", "The remaining notes are on the crystal's structure and ground state.", "The crystal's relaxation began in space group P-1 with 7 atoms in the primitive cell, and ended within 0.03 Å of the higher symmetry of space group C2/m.", "The magnetic order is undecided, since the lowest states are too close to rank with confidence.", "The crystal comes out as a metal with its U, which suits insulators: a U favours moments, and an order of charges or orbitals that would open a gap can be missed."]}, "run_times": {"this_property": ["Our DFT code, r²SCAN+U single point, 118 runs (spin-polarised): from 22 s (7 atoms, 1,152 k-points) to 4.6 min (14 atoms, 576 k-points) on 16 vCPUs, summing to 2.8 h.", "phonopy, phonon spectrum and thermal properties from given force constants (7 atoms): 2 s on 4 vCPUs (AMD EPYC).", "phonopy, phonon density of states from given force constants (7 atoms): 1 s on 4 vCPUs (AMD EPYC).", "Together these used 45 vCPU-hours."]}}